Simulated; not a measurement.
{"formula": "CaCd2Cl6", "space_group": "R3", "property": "refractive index and optical absorption", "method": {"name": "r²SCAN+rVV10 by independent particles, moved to HSE06's gap, without excitons, local fields, phonons or spin–orbit coupling", "program": "dft", "known_error": "In our tests on 54 crystals with direct gaps over 1.2 eV, it missed the refractive index measured below the gap by 3% on average, while Abbe numbers were about a quarter too high, and absorption near the edge was often only half the measured."}, "notes": ["The onsets rest on HSE06's gap, which is too narrow in such halides, and leave out excitons, which lower a real edge and so take back part of that error. In our tests on five, that gap lay from 1.5 eV under the measured edge of absorption to 0.3 above it.", "The remaining notes are on the crystal's structure and ground state.", "The gap of a halide in r²SCAN+rVV10 is typically 25 to 35% too narrow, by our tests."], "values": {"refractive_index_at_long_wavelengths": 1.79, "electronic_permittivity": 3.2, "refractive_index_at_589_nm": 1.82, "birefringence_at_long_wavelengths": 0.002, "birefringence_at_589_nm": 0.002, "abbe_number": 37, "onset_of_direct_absorption_at_1_per_μm_eV": 5.28, "onset_above_band_gap_eV": 0.26, "onset_of_direct_absorption_at_10_per_μm_eV": 5.71, "direct_absorption_at_589_nm_per_μm": 0, "efficiency_of_an_ideal_solar_cell_0.5_μm_thick_by_direct_absorption_percent": 0.0}, "structure": {"cell": {"a": 6.656, "c": 18.138}, "sites": [["Ca", "3a", 0, 0, 0], ["Cd", "3a", 0, 0, 0.3113], ["Cd", "3a", 0, 0, 0.5012], ["Cl", "9b", 0.0051, 0.326, 0.9043], ["Cl", "9b", 0.0222, 0.6575, 0.0724]], "relaxed_in": "r²SCAN+rVV10", "starting_structure": "a calculated one from the Alexandria database"}, "ground_state": {"method": "r²SCAN+rVV10", "program": "dft", "energy_above_hull_meV_per_atom": 43, "magnetic_order": "none"}, "notes_on_the_results": {"notes": ["Every transition is moved up by 0.78 eV, which makes the least direct gap 5.04 eV, as in HSE06. That is also its band gap, to within 0.02 eV.", "The transition across r²SCAN+rVV10's least direct gap, at Γ, is weak: its Kane energy 2|p|²/m is 0.07 eV, as a mean over polarisations (0.11 across c and 0.00 along c). That is summed over the 2 transitions within about 0.03 eV of the lowest. The first transition at that point whose mean Kane energy is 1 eV or more lies 0.24 eV higher.", "The polarisations' onsets lie close together: their spread, from where one reaches 1 per μm to where all do, is 0.04 eV.", "Up to 12 eV, the mean ε₂, smoothed by 0.1 eV, has peaks of 2.7 at 7.0 eV, 4.3 at 8.0 eV and 4.9 at 8.9 eV."]}, "run_times": {"this_property": ["HSE06 single point with band energies (9 atoms, 25 k-points, bands at 5 k-points): 33 s on 16 vCPUs (Intel Xeon).", "r²SCAN+rVV10 single point with independent-particle optics (9 atoms, 98 k-points, 94 bands, k·p interpolation between the k-points): 67 s on 4 vCPUs (Intel Xeon).", "r²SCAN+rVV10 single point with independent-particle optics (9 atoms, 98 k-points, 1 k-point for the optics, 27 empty bands): 37 s on 4 vCPUs (Intel Xeon).", "Together these used 16 vCPU-minutes."]}}